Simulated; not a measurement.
{"formula": "Hf4IrAg", "space_group": "P4/mmm", "property": "Bader charges", "method": {"name": "r²SCAN, with Bader's analysis of the density", "program": "our DFT code", "known_error": "In our tests on over 100 crystals, our DFT code's and VASP's mean charges of an element differed by 0.01 e in the median, and by about 0.3 e at most, in perchlorates, where our DFT code's match a calculation with all the electrons."}, "notes": ["Sites are numbered by element in the order of the structure's list, and are given only where an element's atoms differ by 0.05 e or more.", "A Bader charge is not an oxidation state: in a salt it's usually smaller, and in an alloy it also counts how the atoms share the space.", "Our own script averages the atoms' charges, and gives any maximum of the density on a bond between two like atoms of a non-metal or metalloid to those atoms.", "Electrons between the atoms, as in an electride, count as an atom's unless the density has a maximum there.", "The values leave out spin–orbit coupling."], "values": {"mean_charges_e": {"Hf": 0.76, "Ir": -1.91, "Ag": -1.15}, "charges_of_unlike_sites_e": {"Hf1": 0.39, "Hf2": 1.14}, "mean_basin_volumes_Å3": {"Hf": 17.7, "Ir": 23.8, "Ag": 23.2}}, "structure": {"cell": {"a": 3.232, "c": 11.274}, "sites": [["Hf", "2g", 0, 0, 0.3277], ["Hf", "2h", 0.5, 0.5, 0.1479], ["Ir", "1a", 0, 0, 0], ["Ag", "1d", 0.5, 0.5, 0.5]], "relaxed_in": "r²SCAN", "starting_structure": "a calculated one, made by putting other elements into a structure from the Materials Project or the Crystallography Open Database and relaxing it with the learned potential PET-OMat"}, "ground_state": {"method": "r²SCAN", "program": "our DFT code", "energy_above_hull_meV_per_atom": 53, "magnetic_order": "none"}, "run_times": {"this_property": ["Our DFT code, r²SCAN single point with Bader charges (6 atoms, 726 k-points): 25 s on 4 vCPUs (AMD EPYC)."]}}